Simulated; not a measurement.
{"formula": "Cu4O(AsO4)2", "space_group": "P-1", "property": "dielectric response", "method": {"name": "r²SCAN finite displacements for the vibrations and the Born charges, by forces and Berry phases, and HSE06 perturbation theory for the electronic permittivity, at 0 K, in its magnetic order", "program": "dft", "known_error": "In our tests of this method on magnetic insulators in which HSE06 gave a value, most of them with a U, the electronic permittivity was typically 5% from the measured one (12 crystals, whose mean errors reached 10%), and the static one typically 7% (15, many measured at room temperature, whose mean errors reached 21%)."}, "notes": ["Perturbation theory here doesn't take r²SCAN with spin, so the electronic permittivity is HSE06's, on the same structure.", "The indices and the reflectance, at normal incidence, hold well below the gap and above the vibrations, and the polarisability is by Clausius and Mossotti's relation. A single permittivity is a mean over directions, and the single index and the reflectance follow from the mean electronic permittivity. The principal indices are listed lowest first, and the birefringence is their spread.", "Tensors have x along a and y in the plane of a and b, and a Born tensor is that of the atom at its site's listed position, with a row for each direction of the field. An element's sites are numbered in the structure's order.", "The listed frequencies are harmonic, at Γ and transverse, with each degenerate set given once. Stability away from Γ wasn't calculated.", "The remaining notes are on the crystal's structure and ground state.", "r²SCAN can choose the wrong magnetic order, or give one to a crystal that really has none."], "caution": "Some of these results are doubtful; see the notes after them.", "structure": {"cell": {"a": 6.386, "b": 7.708, "c": 8.275, "alpha": 99.44, "beta": 112.18, "gamma": 97.86}, "sites": [["Cu", "2i", 0.0946, 0.3534, 0.2328], ["Cu", "2i", 0.1441, 0.8795, 0.5856], ["Cu", "2i", 0.3468, 0.8323, 0.0516], ["Cu", "2i", 0.3797, 0.614, 0.7565], ["As", "2i", 0.1307, 0.2354, 0.8506], ["As", "2i", 0.4993, 0.7109, 0.4144], ["O", "2i", 0.0057, 0.9282, 0.345], ["O", "2i", 0.0332, 0.7671, 0.0287], ["O", "2i", 0.1689, 0.4419, 0.8133], ["O", "2i", 0.1971, 0.7803, 0.792], ["O", "2i", 0.2286, 0.3072, 0.4696], ["O", "2i", 0.3422, 0.7217, 0.5401], ["O", "2i", 0.3753, 0.1816, 0.9874], ["O", "2i", 0.3764, 0.5089, 0.2523], ["O", "2i", 0.5014, 0.1196, 0.6903]], "relaxed_in": "r²SCAN", "starting_structure": "a measured one from the Crystallography Open Database"}, "values": {"static_permittivity": 9.58, "electronic_permittivity": 3.65, "ionic_permittivity": 5.93, "refractive_index": 1.91, "principal_refractive_indices": [1.831, 1.935, 1.962], "birefringence": 0.131, "reflectance_below_the_gap": 0.098, "electronic_polarisability_Å3_per_formula_unit": 20.3, "static_permittivity_tensor": [[8.87, 0.04, 0.9], [0.04, 9.79, 1.6], [0.9, 1.6, 10.1]], "electronic_permittivity_tensor": [[3.79, -0.01, -0.06], [-0.01, 3.39, -0.12], [-0.06, -0.12, 3.77]], "born_charges_e": [{"site": "Cu1", "mean": 2.0, "tensor": [[2.26, 0.24, 0.3], [0.17, 1.54, -0.07], [0.41, 0.13, 2.19]]}, {"site": "Cu2", "mean": 2.25, "tensor": [[2.1, -0.17, 0.07], [-0.23, 2.45, -0.11], [-0.09, -0.26, 2.21]]}, {"site": "Cu3", "mean": 1.93, "tensor": [[2.29, 0.23, 0.1], [0.09, 1.24, -0.24], [0.14, -0.19, 2.26]]}, {"site": "Cu4", "mean": 2.05, "tensor": [[2.24, -0.17, -0.3], [-0.04, 1.93, -0.11], [-0.34, 0.05, 2.0]]}, {"site": "As1", "mean": 4.04, "tensor": [[4.03, -0.31, -0.2], [-0.01, 3.68, 0.18], [-0.37, 0, 4.41]]}, {"site": "As2", "mean": 3.83, "tensor": [[3.84, -0.02, -0.45], [-0.08, 3.61, 0.32], [-0.19, -0.85, 4.04]]}, {"site": "O1", "mean": -1.99, "tensor": [[-1.16, 0.24, -0.07], [0.42, -1.91, -0.62], [-0.02, -0.41, -2.91]]}, {"site": "O2", "mean": -1.9, "tensor": [[-2.7, -0.25, 0.79], [-0.26, -1.01, -0.02], [0.77, 0.05, -1.98]]}, {"site": "O3", "mean": -1.78, "tensor": [[-1.49, -0.24, 0.09], [-0.18, -2.6, 0.21], [0.11, 0.36, -1.24]]}, {"site": "O4", "mean": -1.35, "tensor": [[-1.48, -0.03, -0.02], [0.01, -1.18, 0.27], [-0.06, 0.13, -1.38]]}, {"site": "O5", "mean": -1.7, "tensor": [[-1.88, 0.18, -0.53], [0, -1.22, 0.14], [-0.75, 0.32, -2.0]]}, {"site": "O6", "mean": -1.85, "tensor": [[-2.4, 0.14, 0.94], [0.07, -1.27, 0.1], [0.95, 0.28, -1.89]]}, {"site": "O7", "mean": -1.87, "tensor": [[-2.4, 0.37, -0.68], [0.25, -1.44, 0.09], [-0.62, 0.03, -1.78]]}, {"site": "O8", "mean": -1.84, "tensor": [[-2.06, -0.01, -0.03], [0.02, -1.97, -0.62], [-0.01, -0.59, -1.48]]}, {"site": "O9", "mean": -1.82, "tensor": [[-1.19, -0.2, -0.02], [-0.23, -1.83, 0.49], [0.07, 0.95, -2.44]]}], "infrared_active_frequencies_cm-1": [62, 91, 102, 109, 121, 136, 141, 158, 165, 174, 179, 183, 203, 217, 248, 261, 272, 278, 293, 298, 311, 347, 349, 368, 419, 437, 438, 457, 474, 486, 504, 522, 549, 574, 724, 738, 778, 801, 819, 839, 849, 861], "permittivity_that_each_adds": [0.63, 1.16, 0.23, 0.23, 0.2, 0.13, 0.19, 0.27, 0.31, 0.05, 0.02, 0.03, 0.04, 0.1, 0.1, 0.06, 0.03, 0.02, 0.17, 0.11, 0.09, 0.03, 0.03, 0.12, 0.05, 0.21, 0.02, 0.02, 0.07, 0.15, 0.06, 0.03, 0.21, 0.13, 0.19, 0.01, 0.07, 0.09, 0.08, 0.09, 0.04, 0.07], "other_optical_frequencies_cm-1": [49, 67, 76, 90, 91, 96, 113, 121, 131, 143, 147, 165, 178, 184, 187, 206, 224, 231, 249, 258, 282, 306, 309, 320, 338, 360, 380, 408, 435, 438, 449, 481, 486, 511, 516, 550, 577, 718, 779, 784, 798, 814, 836, 840, 854], "highest_polar_longitudinal_frequency_cm-1": 919}, "ground_state": {"method": "r²SCAN", "program": "dft", "energy_above_hull_meV_per_atom": 14, "magnetic_order": "antiferromagnetic"}, "notes_on_the_results": {"notes": ["Of the 5.93 that the ions add to the mean permittivity, 1.16 comes from the vibration at 91 cm⁻¹ (kinetic energy 71% Cu and 21% O) and 0.63 from that at 62 cm⁻¹ (88% Cu). The polar vibrations' mean frequency, weighted by what each adds and taken over inverse squares, is 119 cm⁻¹.", "The lowest optical vibration's kinetic energy is 72% Cu, 15% O and 13% As, and the highest one's 84% O and 16% As.", "Where the gap without exact exchange is narrow or closed, as it is here, HSE06's electronic permittivity can be far off.", "The structure's symmetry forbids piezoelectricity.", "For comparison, the crystal was relaxed again and calculated wholly in PBEsol, with a U of 7 eV on Cu. Its volume there is 0.1% smaller. Its gap on the k-mesh is then 1.79 eV. That gives a mean electronic permittivity of 4.72 and a static one of 11.0, with the lowest vibration at 61 cm⁻¹. That relaxation, and any run in PBEsol with phonons or Berry phases, count in this record's times, but not in its values.", "The remaining notes are on the crystal's structure and ground state.", "Without a U, the gap in r²SCAN of a compound with moments on an open d shell can be several times too narrow."]}, "run_times": {"this_property": ["r²SCAN finite-difference Γ-point phonons with their ground state (60 atoms, 36 k-points, spin-polarised): 4.6 h on 16 vCPUs (Intel Xeon).", "r²SCAN single point with Berry-phase polarisation, 91 runs (60 atoms, 80 k-points, spin-polarised): 2.6 to 9.8 min each on 16 vCPUs, summing to 7.6 h.", "HSE06 single point (60 atoms, 12 k-points, spin-polarised): 2.5 min on 16 vCPUs (AMD EPYC).", "HSE06 DFPT permittivity and Born charges with their ground state (60 atoms, 12 k-points, further k-points of its own for the field's response, spin-polarised): 68 min on 32 vCPUs (Intel Xeon).", "PBEsol+U single point, 3 runs (60 atoms, spin-polarised): from 17 s (18 k-points) to 60 s (64 k-points) on 16 vCPUs, summing to 1.8 min.", "PBEsol+U search for the lowest filling of the orbitals (60 atoms, 6 k-points, spin-polarised, light settings): 29 s on 16 vCPUs (Intel Xeon).", "PBEsol+U relaxation (60 atoms, 18 k-points, spin-polarised, 8 steps): 47 s on 16 vCPUs (Intel Xeon).", "PBEsol+U single point with band energies, 3 runs (60 atoms, 64 k-points, spin-polarised): from 69 s (bands at 15 k-points) to 3.2 min (bands at 68 k-points) on 16 vCPUs (Intel Xeon), summing to 6.3 min.", "PBEsol+U DFPT Γ-point phonons, permittivity and Born charges with their ground state (60 atoms, 36 k-points, further k-points of its own for the field's response, spin-polarised): 34 min on 16 vCPUs (AMD EPYC).", "Together these used 243 vCPU-hours."]}}